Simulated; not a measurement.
{"formula": "Sc3HfCu2", "space_group": "P4mm", "property": "magnetic ground state among collinear orders", "method": {"name": "r²SCAN", "program": "dft", "known_error": "On metals with no moment on V to Ni or in an f shell in our tests, it told rightly whether a magnet has a net moment or is an antiferromagnet in 4 of 7, gave moments to 7 of 18 that have no magnetic order, and made weak magnets' moments several times too large. Its competing phases and elements may have used any of our builds. Put on one zero, their energies agreed within 0.13 meV per atom in nine of ten, but about one magnetic run in fifty ended in another state."}, "notes": ["The moments are spins alone, and a site's is that within a sphere whose radius is about 0.4 of its atom's shortest bond.", "A label such as Sc1 counts that element's sites, in the structure's order.", "The values with spin–orbit coupling rest on a further run, with no atom moved and the spins started along c. All the others leave it out.", "The polarisation is averaged over about 0.1 eV.", "r²SCAN can give a metal moments that are too large, or that the real one lacks, and can choose the wrong order."], "caution": "Some of these results are doubtful; see the notes after them.", "structure": {"cell": {"a": 3.21, "c": 11.241}, "sites": [["Sc", "1a", 0, 0, 0], ["Sc", "1a", 0, 0, 0.2945], ["Sc", "1b", 0.5, 0.5, 0.5068], ["Hf", "1b", 0.5, 0.5, 0.8027], ["Cu", "1a", 0, 0, 0.6563], ["Cu", "1b", 0.5, 0.5, 0.1512]], "relaxed_in": "r²SCAN", "starting_structure": "a calculated one from the Open Quantum Materials Database"}, "values": {"magnetic_order": "ferromagnetic", "kind_of_order_is_decided_in_this_method": true, "net_moment_μB_per_formula_unit": 1.53, "magnetisation_T": 0.15, "site_moments_μB": {"Sc1": 0.08, "Sc2": 0.3, "Sc3": 0.34, "Hf": 0.07}, "spin_polarisation_at_fermi_level_percent": 28, "with_spin_orbit": {"sizes_of_spin_moments_μB": {"Sc": {"from": 0.09, "to": 0.34}}, "net_spin_moment_μB_per_formula_unit": 1.6}, "without_it_on_the_same_k_points": {"sizes_of_spin_moments_μB": {"Sc": {"from": 0.09, "to": 0.34}}, "net_spin_moment_μB_per_formula_unit": 1.61}, "list_of_orders": [{"order": "parallel spins", "energy_meV_per_magnetic_atom": 0}, {"order": "spins opposed in none of the Sc2–Sc2 pairs at 3.21 Å and all of the Sc2–Sc3 pairs at 9.14 Å", "energy_meV_per_magnetic_atom": 8.9}, {"order": "spins opposed in half of the Sc2–Sc2 pairs at 3.21 Å and half of the Sc2–Sc3 pairs at 9.14 Å (0.2 μB on Sc)", "energy_meV_per_magnetic_atom": 16.7}]}, "ground_state": {"method": "r²SCAN", "program": "dft", "energy_above_hull_meV_per_atom": 87}, "notes_on_the_results": {"notes": ["By their coarse meshes of k-points, the list's energies can be several meV off.", "This is the lowest state found from eight collinear starts. The list's distances and energies, per magnetic atom, are from rougher runs with fewer k-points, on the structure relaxed from parallel spins. With the full k-points, and relaxed only where that promised a gain, the best other state lies 5.9 meV per magnetic atom higher. The list leaves out further states, from +22 up. The atoms that count as magnetic here are 2/3 of the Sc."]}}